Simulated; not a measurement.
{"formula": "Te", "space_group": "P3_121", "property": "a dopant's or impurity's charge states, levels and formation energy", "of": {"defect": "interstitial N"}, "series": ["Guests between the atoms in Te (P3_121)", "N between the atoms in different crystals"], "results": {"r²SCAN+rVV10": {"method": {"name": "r²SCAN+rVV10 supercell at one k-point, searched from several starting structures in PBEsol, corrected for its size, and set against HSE06's band edges, with the energies of the states that are stable or nearly so from a larger supercell of 117 atoms at four k-points", "program": "VASP 6.6.1 for the supercells and the alignment of the band edges, and our DFT code for the host's permittivities, gap in HSE06 and competing phases, with our own scripts for the search, the relaxations and the size correction", "known_error": "As it's run here, against 10 measured levels of interstitials (all in Si or Ge), this method was 0.08 eV off on average, or 7% of the gap (18% at worst), where guessing mid-gap is 27% off. Any that it didn't find in the gap (2) count as at its edge. That passed our mark. For impurities of all sorts it missed our pass mark in Ge, since it lacked over a fifth of the levels and it often mistook the change from one guest to another: 29 levels were 24% of the gap off on average, and mostly too high. The tests of the method as it's run here weren't blind: the calculation, and our rules for which values count, were refined after results on those cases had been seen, though nothing was fitted to them. Formation energies were checked only for 8 interstitial 3d metals in Si, and were 0.43 eV (16%) from measured ones on average, and mostly too low.", "formation_energies": "They are VASP's, all raised by 0.16 eV, which is our DFT code's difference from it on single points at a charge of −1, each with its own elements. That is because VASP's PAW files here are lighter."}, "values": {"host_band_gap_in_HSE06_eV": 0.61, "stable_charges": [1, 0, -1], "transition_levels": [{"charges": "+1/0", "above_valence_band_eV": 0.13, "below_conduction_band_eV": 0.49}, {"charges": "0/-1", "above_valence_band_eV": 0.22, "below_conduction_band_eV": 0.39}], "formation_energy_with_fermi_level_at_valence_band_top_eV": {"+1": 3.92, "0": 4.05, "-1": 4.27, "-2": 5.6}, "formation_energy_with_fermi_level_in_mid_gap_eV": 3.96, "growth_for_these_energies": {"favours_the_defect": "most", "chemical_potentials_from_elements_at_0_K_eV": {"N": -1.03}, "in_equilibrium_with": ["N₂ gas at 1000 K and 1 bar"]}, "unpaired_electrons": {"+1": 0, "0": 1, "-1": 0}}, "bader_charges": {"method": "Bader's partition of r²SCAN+rVV10's density in our DFT code, on VASP's structures and spins, in units of e. They are usually much smaller than formal charges.", "by_the_cell's_charge": {"+1": {"guest": -1.22, "nearest_neighbours": [{"element": "Te", "count": 2, "mean_charge": 0.6, "in_the_perfect_crystal": -0.01}]}, "0": {"guest": -1.18, "nearest_neighbours": [{"element": "Te", "count": 2, "mean_charge": 0.55, "in_the_perfect_crystal": 0.01}]}, "−1": {"guest": -1.28, "nearest_neighbours": [{"element": "Te", "count": 2, "mean_charge": 0.6, "in_the_perfect_crystal": 0.01}]}}}, "second_code": {"method": "Our DFT code repeated the stable states in r²SCAN+rVV10 as single points on VASP's structures and spins, with its own PAW files and its own energies of the elements. It then searched each for a lower electronic state, with the spin free and the atoms held. The structures, the band edges, any change in a larger supercell and any hydrogen-like estimate are taken from the first calculation, so those aren't checked.", "levels_above_valence_band": {"(+1/0)": {"VASP_eV": 0.13, "dft_eV": 0.12, "difference_as_percent_of_the_gap": -0.2}, "(0/−1)": {"VASP_eV": 0.22, "dft_eV": 0.23, "difference_as_percent_of_the_gap": 2.6}}, "formation_energy_from_the_elements_in_mid_gap": {"VASP_eV": 2.78, "dft_eV": 2.93, "difference_as_percent": 5.7}, "search_by_charge": {"+1": "It found no state more than 0.05 eV lower.", "0": "It found no state more than 0.05 eV lower.", "−1": "It found no state more than 0.05 eV lower."}}}, "HSE06": {"method": {"name": "HSE06 supercell at one k-point, with the atoms relaxed from where r²SCAN+rVV10 left them after a search in PBEsol, and corrected for its size, with r²SCAN+rVV10's changes of energy in a larger supercell of 117 atoms at four k-points", "program": "Our DFT code, after the semilocal runs in VASP 6.6.1, with our own scripts for the search, the relaxations and the size correction", "known_error": "As it's run here, against 9 measured levels of interstitials (all in Si or Ge), this method was 0.13 eV off on average, or 12% of the gap (28% at worst), where guessing mid-gap is 26% off. Any that it didn't find in the gap (2) count as at its edge. That missed our pass mark, since it lacked over a fifth of the levels. It gave no value for 1 more. For impurities of all sorts it missed our pass mark in Ge, since it lacked over a fifth of the levels and it often mistook the change from one guest to another: 30 levels were 24% of the gap off on average, and mostly too high. The tests of the method as it's run here weren't blind: the calculation, and our rules for which values count, were refined after results on those cases had been seen, though nothing was fitted to them."}, "values": {"host_band_gap_eV": 0.61, "stable_charges": [0, -1], "transition_levels": [{"charges": "0/-1", "above_valence_band_eV": 0.28, "below_conduction_band_eV": 0.33}], "capture_of_a_carrier": {"doubt": "In r²SCAN+rVV10 a larger supercell with four k-points makes the relaxation energy 43% lower. If the defect's level is nearly degenerate, those four can hide a real Jahn–Teller distortion, and that cell's value may itself be too low. Neither cell's value is known to be right. This capture's own is the first cell's, so it and the distance, Huang–Rhys factor, barrier and emission that go with it can't be trusted. The zero-phonon line doesn't depend on it.", "charge_before": 0, "captures": "electron", "zero_phonon_line_eV": 0.33, "relaxation_energy_eV": 0.48, "mean_phonon_energy_meV": null, "huang_rhys_factor": null, "classical_barrier_to_nonradiative_capture_eV": null, "emission_peak_if_radiative_eV": null, "emission_width_at_300_K_eV": null}}}, "DD-RSH-CAM": {"method": {"name": "DD-RSH-CAM supercell at one k-point, with the atoms relaxed from where r²SCAN+rVV10 left them after a search in PBEsol, and corrected for its size, with r²SCAN+rVV10's changes of energy in a larger supercell of 117 atoms at four k-points", "program": "Our DFT code, after the semilocal runs in VASP 6.6.1, with our own scripts for the search, the relaxations and the size correction", "known_error": "As it's run here, against 9 measured levels of interstitials (all in Si or Ge), this method was 0.23 eV off on average, or 20% of the gap (54% at worst), and mostly too high, where guessing mid-gap is 26% off. Any that it didn't find in the gap (2) count as at its edge. That missed our pass mark, since it lacked over a fifth of the levels. It gave no value for 1 more. For impurities of all sorts it missed our pass mark in Ge, since it lacked over a fifth of the levels and it often mistook the change from one guest to another: 30 levels were 23% of the gap off on average, and mostly too high. The tests of the method as it's run here weren't blind: the calculation, and our rules for which values count, were refined after results on those cases had been seen, though nothing was fitted to them."}, "values": {"host_band_gap_eV": 0.41, "stable_charges": [0, -1], "transition_levels": [{"charges": "0/-1", "above_valence_band_eV": 0.18, "below_conduction_band_eV": 0.23}], "capture_of_a_carrier": {"doubt": "In r²SCAN+rVV10 a larger supercell with four k-points makes the relaxation energy 43% lower. If the defect's level is nearly degenerate, those four can hide a real Jahn–Teller distortion, and that cell's value may itself be too low. Neither cell's value is known to be right. This capture's own is the first cell's, so it and the distance, Huang–Rhys factor, barrier and emission that go with it can't be trusted. The zero-phonon line doesn't depend on it.", "charge_before": 0, "captures": "electron", "zero_phonon_line_eV": 0.23, "relaxation_energy_eV": 0.48, "mean_phonon_energy_meV": null, "huang_rhys_factor": null, "classical_barrier_to_nonradiative_capture_eV": null, "emission_peak_if_radiative_eV": null, "emission_width_at_300_K_eV": null}}}}, "formation_energy_from_the_elements_in_mid_gap": {"about": "The guest comes from its element at 0 K, and any atom that it replaces returns to its own, so no compound limits their chemical potentials. The Fermi level is in the middle of HSE06's gap, and each method has its own lowest charge there. The elements have r²SCAN's structures and magnetic orders in each method, but for weak moments and moves worth under 0.05 eV, and any change that r²SCAN found in a larger supercell is added in each. Unless it's noted otherwise, the r²SCAN and rev-vdW-DF2 values are VASP's, shifted by our DFT code's difference from it on single points in r²SCAN. The HSE06 value comes from the same code and supercells as its levels, with no dispersion forces. The rev-vdW-DF2 value comes from single points in VASP on r²SCAN's structures and spins, at each charge within 0.5 eV of the lowest in r²SCAN. HSE06's and rev-vdW-DF2's formation energies haven't been checked against measurements.", "r²SCAN+rVV10": {"program": "VASP, shifted towards our DFT code", "charge": -1, "energy_eV": 2.93}, "HSE06": {"program": "our DFT code", "charge": -1, "energy_eV": 3.34, "by_charge_with_fermi_level_at_valence_band_top_eV": {"0": 3.36, "−1": 3.64}}, "rev-vdW-DF2": {"program": "VASP, shifted towards our DFT code", "charge": -1, "energy_eV": 2.82}, "agreement": {"on_the_sign": "they agree", "spread_eV": 0.52, "spread_as_percent_of_the_mean_size": 17}}, "explaining_quantities": {"about": "These are for the first supercell, and the charges that came out stable, except those whose energy is only an estimate. Each functional relaxes from the last one's structure, and stops once it's predicted to gain under 8 meV more (16 in r²SCAN, after its first step), so distances may be a few hundredths of an Å off its own minimum, or still the last one's. One k-point can split bonds that should be equal, by as much as 6% for a soft centre in a narrow gap, and so a splitting of that size doesn't show a real distortion. A guest's move off its site may be false too. Orbitals are Kohn–Sham ones at the supercell's one k-point, which misses the band edges, and count from that functional's own valence-band top with no correction for the cell's charge, so they aren't transition levels. The nearest atoms needn't all be bonded.", "host_band_edges_on_r²SCAN+rVV10's_structure_with_the_mean_potentials_aligned": {"r²SCAN+rVV10": {"valence_band_top_eV": 0.0, "conduction_band_bottom_eV": 0.29}, "HSE06": {"valence_band_top_eV": -0.22, "conduction_band_bottom_eV": 0.39}}, "host_static_permittivity_in_r²SCAN_principal_values": [36.9, 36.9, 52.2], "r²SCAN+rVV10": {"moments_and_shares": "within VASP's atomic spheres", "by_charge": {"+1": {"nearest_atoms_Å": {"Te": [1.98, 2.0, 2.9, 3.23]}, "largest_move_of_a_host_atom_Å": 0.49, "the_cell's_moment_μB": 0, "highest_filled_orbital": {"eV": -0.33, "percent_on_the_guest": 1}, "lowest_empty_orbital": {"eV": 0.39, "percent_on_the_guest": 6}}, "0": {"nearest_atoms_Å": {"Te": [1.99, 2.0, 2.82, 3.23]}, "largest_move_of_a_host_atom_Å": 0.41, "the_cell's_moment_μB": 1, "moment_on_the_guest_μB": 0.3, "highest_filled_orbital": {"eV": -0.18, "percent_on_the_guest": 11}, "lowest_empty_orbital": {"eV": 0.26, "percent_on_the_guest": 26}}, "-1": {"nearest_atoms_Å": {"Te": [1.96, 1.98, 3.25, 3.45]}, "largest_move_of_a_host_atom_Å": 0.4, "the_cell's_moment_μB": 0, "highest_filled_orbital": {"eV": -0.2, "percent_on_the_guest": 14}, "lowest_empty_orbital": {"eV": 0.62, "percent_on_the_guest": 0}}}}, "HSE06": {"moments_and_shares": "Hirshfeld's and Voronoi's, in our DFT code", "by_charge": {"0": {"nearest_atoms_Å": {"Te": [2.0, 2.0, 2.99, 3.21]}, "largest_move_of_a_host_atom_Å": 0.38, "the_cell's_moment_μB": 1, "moment_on_the_guest_μB": 0.45, "highest_filled_orbital": {"eV": -0.21, "percent_on_the_guest": 6}, "lowest_empty_orbital": {"eV": 0.79, "percent_on_the_guest": 28}}, "-1": {"nearest_atoms_Å": {"Te": [1.94, 1.96, 3.29, 3.47]}, "largest_move_of_a_host_atom_Å": 0.41, "the_cell's_moment_μB": 0, "highest_filled_orbital": {"eV": -0.17, "percent_on_the_guest": 13}, "lowest_empty_orbital": {"eV": 1.11, "percent_on_the_guest": 0}}}}, "DD-RSH-CAM": {"moments_and_shares": "Hirshfeld's and Voronoi's, in our DFT code", "by_charge": {"0": {"nearest_atoms_Å": {"Te": [2.0, 2.0, 3.02, 3.19]}, "largest_move_of_a_host_atom_Å": 0.37, "the_cell's_moment_μB": 1, "moment_on_the_guest_μB": 0.53, "highest_filled_orbital": {"eV": -0.26, "percent_on_the_guest": 4}, "lowest_empty_orbital": {"eV": 0.65, "percent_on_the_guest": 26}}, "-1": {"nearest_atoms_Å": {"Te": [1.95, 1.97, 3.27, 3.45]}, "largest_move_of_a_host_atom_Å": 0.4, "the_cell's_moment_μB": 0, "highest_filled_orbital": {"eV": -0.21, "percent_on_the_guest": 10}, "lowest_empty_orbital": {"eV": 0.81, "percent_on_the_guest": 0}}}}}, "structure": {"host": {"relaxed_in": "r²SCAN+rVV10", "relaxed_by": "our DFT code", "cell": {"a": 4.472, "c": 5.946}, "sites": [["Te", "3a", 0.2642, 0, "1/3"]], "starting_structure": "a measured one from the Crystallography Open Database"}, "defect_in_r²SCAN+rVV10": {"supercell_vectors_Å": [[-13.417, 0.0, 0.0], [-6.708, -11.619, 0.0], [-6.708, 3.873, 11.891]], "the_16_nearest_atoms_from_the_guest_by_charge_Å": {"+1": [["Te", -0.67, 1.34, 1.31], ["Te", 1.94, -0.41, -0.26], ["Te", -1.24, -1.31, -2.27], ["Te", -3.17, -0.42, -0.42], ["Te", 1.79, -2.57, 1.65], ["Te", 1.18, 2.43, -2.4], ["Te", -0.55, 3.62, -0.56], ["Te", -1.14, -1.47, 3.46], ["Te", -3.0, -2.58, 1.58], ["Te", -0.57, -4.25, -0.43], ["Te", 3.88, 1.39, 1.62], ["Te", 1.2, 2.41, 3.58], ["Te", -0.63, 1.39, -4.39], ["Te", -3.35, 2.48, -2.39], ["Te", 3.69, -1.61, -2.74], ["Te", 3.5, -1.41, 3.58]], "0": [["Te", 1.21, 0.47, -1.51], ["Te", -0.8, 1.45, 1.11], ["Te", 1.4, -2.31, 0.82], ["Te", -0.88, -0.62, 3.05], ["Te", -0.76, -0.64, -3.28], ["Te", -3.45, 0.52, -1.14], ["Te", -1.24, -3.35, -1.15], ["Te", -3.01, -2.33, 0.82], ["Te", 3.72, 1.49, 0.72], ["Te", 1.48, 3.27, 2.8], ["Te", 3.67, -0.59, 2.77], ["Te", -1.23, 4.37, -1.13], ["Te", 3.2, -3.34, -1.13], ["Te", 1.45, 3.34, -3.15], ["Te", 1.03, 0.51, 4.84], ["Te", 3.86, -0.55, -3.26]], "-1": [["Te", 0.68, -1.54, -0.99], ["Te", -1.54, 0.05, 1.24], ["Te", 0.82, 1.55, -2.74], ["Te", -1.95, 2.73, -0.79], ["Te", 3.3, -0.29, 1.1], ["Te", 0.88, 1.52, 3.13], ["Te", 2.66, 2.6, -0.81], ["Te", 0.9, 3.63, 1.14], ["Te", -1.33, -2.48, -2.77], ["Te", -1.37, -2.18, 3.06], ["Te", -3.95, -1.24, -0.74], ["Te", 0.83, -4.0, 1.03], ["Te", -3.63, 1.54, -2.79], ["Te", -1.34, -0.38, -4.76], ["Te", 3.15, -2.38, 3.11], ["Te", 3.33, -2.44, -2.92]]}}}, "notes": {"on all the methods": ["Charges from +1 to −3 were calculated, in a supercell of 54 atoms whose images lie 13.4 Å apart. There, at one mean-value k-point, away from Γ, VASP relaxed 63 defect structures with PBEsol, and then, with r²SCAN+rVV10, the best at each charge that the defect held. A relaxation stops, often at its first step in the second functional, once it is predicted to gain under 4 meV more in the first or 8 meV in the second (16 after its first step), and that gain is counted. One that runs out of steps may have up to 50 meV left. The size correction (after Kumagai and Oba) uses a static permittivity of 37 to 52 by axis. Across a direct gap of only 0.37 eV that permittivity may be too large, and so the correction too small. It may also be unconverged. Of the structures in PBEsol, 36 began from random places, at charges of +1, 0 and −1. Where PBEsol left other forms near the best there, the lowest few were relaxed in r²SCAN+rVV10 too. Last, seven in PBEsol began from the best structure of a nearby charge, which led to a lower state at a charge of −3. That stage, with its finds carried to nearby charges, lowered the first supercell's own state by 0.31 eV at +1, 0.23 eV at 0 and 0.28 eV at −3. Since the first supercell's size can decide between close structures, two more of them, at charges of +1 and −1, were relaxed in r²SCAN+rVV10 in a larger one too. No clearly lower state came of that.", "Only its likeliest places and some random ones were calculated, so a lower one may have been missed.", "A guest that takes a host atom's site, and leaves that atom between the others, can count as this defect too, but the search often misses such forms. The values aren't compared with those of the two as separate defects, which may cost less.", "Only the nearest neighbours are listed, so longer bonds may be left out.", "Every value leaves out spin–orbit coupling, which in r²SCAN+rVV10 narrows the host's gap by 0.18 eV (56%).", "The host was relaxed with its symmetry kept. On a coarser k-mesh that both codes took, VASP's gap with the supercell's PAW files differs from our DFT code's in HSE06 by −0.056 eV (−9.1%), and in DD-RSH-CAM by −0.037 eV (−9.0%). The conduction-band bottom is set by our DFT code's gap, so depths below it from VASP's cells would change by as much against VASP's own.", "DD-RSH-CAM's share of exact exchange comes from the electronic permittivity in r²SCAN, and wasn't made self-consistent. Fitted to the screening in the random-phase approximation on r²SCAN's bands, its inverse range is 1.17 Å⁻¹.", "Spin–orbit coupling closes the host's gap in r²SCAN, or nearly does, and may invert its bands, so that gap's change may understate how far the edges move.", "The search can still miss a lower structure. In 91 settled defects of a random sample, twelve further random starting structures at each charge that they held lowered the least energy at some Fermi level by over 0.1 eV in 11, in r²SCAN's first supercell. The median of those falls was 0.4 eV (17% of the gap), and the largest 1.9 eV. Counting unstable charges too, 27 of 424 states fell by over 0.1 eV. This record's values include no such further random structures.", "At a charge of +1, 0 and −3, the search's last stage replaced its earlier state, for a gain of under 0.5 eV. That earlier state could still be the lower in a larger supercell or a hybrid.", "To scale any error here, 0.1 eV is 16% of this crystal's gap in HSE06. The tests and other runs of ours that the methods' notes cite mostly used earlier builds of the programs."], "on r²SCAN+rVV10": ["Aligned by the mean electrostatic potential, HSE06's valence-band top lies 0.22 eV below r²SCAN+rVV10's, and its conduction-band bottom 0.10 eV above r²SCAN+rVV10's, whose gap is 0.29 eV with the supercell's settings. Unless it is said below, a deep level stays put while those edges move, so its depth changes by that edge's shift.", "With r²SCAN+rVV10, VASP also relaxed the states that are stable or nearly so in a larger supercell, of 117 atoms whose images lie 17.2 Å apart, and corrected them likewise. That changed their energies by +0.16 eV at +1, −0.09 eV at 0 and +0.04 eV at −1. In that cell they and the perfect crystal were last relaxed with four k-points in place of one, which by itself changed their energies by up to 0.02 eV. The results include those changes, while the structures and the relaxation that follows a capture are the first cell's. Any other charge takes the change of the nearest one that was repeated. Counting from the valence-band top, the first cell alone gave (+1/−1) at 0.23 eV. A still larger cell might move (+1/0) and (0/−1) by up to as much again, either way.", "At a charge of −1, it has 2 Te at 1.97 Å. At a charge of 0, with one unpaired electron and 44% of the atoms' spin on one N, it has 2 Te at 2.00 Å. At a charge of +1, it has 2 Te at 1.99 Å.", "From its element at 0 K, whatever else that would form, it costs 1.03 eV less.", "At a charge of 0 the defect can capture an electron from the conduction-band bottom, which frees 0.39 eV. The atoms then rearrange, by 12.4 amu^½ Å in mass-weighted distance, and give 0.42 eV to phonons. Of that relaxation, 0.03 eV is the correction for the cell's size. The motion and its forces are only those within the cell. An atom moves by 1.5 Å or more, even to the nearest copy of the final structure. Any error in HSE06's gap passes into these energies. One pair of parabolas doesn't describe so long a move, so the phonons' energy, the Huang–Rhys factor and the barrier can't be trusted. In our tests of an earlier version of this method in GaN, emission peaks were 0.15 to 0.9 eV too low, or 4 to 26% of its gap. In r²SCAN+rVV10 a larger supercell with four k-points makes the relaxation energy 43% lower. If the defect's level is nearly degenerate, those four can hide a real Jahn–Teller distortion, and that cell's value may itself be too low. Neither cell's value is known to be right. This capture's own is the first cell's, so it and the distance, Huang–Rhys factor, barrier and emission that go with it can't be trusted. The zero-phonon line doesn't depend on it.", "N₂ is taken as no richer than at 1000 K and 1 bar, and all else is at 0 K.", "At a charge of −3, where it isn't stable, the last carriers may be the band's own, which only so small a cell holds near the defect. The level (+1/0) lies inside r²SCAN's own valence band, and would leave the gap if it moved with that edge to HSE06's. The charge 0 is stable by only 0.05 eV, which is within this method's error, so it may not be stable at all.", "The chemical potentials rest on energies at 0 K in r²SCAN+rVV10, by our DFT code, of the elements, the host and any competing phases, each relaxed within its symmetry and searched for lower magnetic states in small cells. Those phases were picked from lists of known and predicted crystals by earlier calculations and learned potentials' estimates, so one may have been missed. Unmeasured cells that seem to be only the host with a little of the guest weren't counted."], "on HSE06": ["Our DFT code then relaxed the perfect cell and five of the defect's structures in HSE06, on the same lattice but without dispersion forces. The perfect cell's atoms moved by up to 0.04 Å, which gained 0.23 eV, and the defect's structures were given the same moves beforehand. The valence-band top and the gap of 0.61 eV are HSE06's by our DFT code for the crystal's own cell, whose atoms were relaxed likewise, but on a k-mesh and with its symmetry kept. That hardly changed the gap.", "At each structure's end our DFT code searched for a lower electronic state, with the net spin free. The atoms were held in that search, so it can miss a state that is lower only once they have moved. For the states that count it found none more than 0.03 eV lower.", "With r²SCAN+rVV10, VASP also relaxed the states that are stable or nearly so in a larger supercell, of 117 atoms whose images lie 17.2 Å apart, and corrected them likewise. That changed their energies by +0.16 eV at +1, −0.09 eV at 0 and +0.04 eV at −1. In that cell they and the perfect crystal were last relaxed with four k-points in place of one, which by itself changed their energies by up to 0.02 eV. HSE06 wasn't run in that cell, and its energies at those charges are given the same changes. A still larger cell might move a level by up to as much again, either way. Any other charge takes the change of the nearest one that was repeated.", "As the Fermi level rises through the gap, the defect's charge goes from 0 to −1. (0/−1) lies 0.28 eV above the valence-band top and 0.33 eV below the conduction-band bottom. No positive state was found to be stable in the gap (though the crossing (+1/0) lies only 0.02 eV inside the valence band).", "Counting from the valence-band top, the study from r²SCAN+rVV10's energies, in the same gap, has (+1/0) at 0.13 eV; (0/−1) at 0.22 eV.", "At a charge of −1, it has 2 Te at 1.95 Å. At a charge of 0, with one unpaired electron and 45% of the atoms' spin on one N, it has 2 Te at 2.00 Å.", "At a charge of +1 it can rearrange, but the best such structure that was found misses being stable by 0.02 eV where it comes nearest: it has 2 Te at 1.97 Å.", "The defect's own relaxation in HSE06 gained 0.08 eV at +1, 0.06 eV at 0, 0.02 eV at −1, 0.16 eV at −2 and 0.11 eV at −3.", "At a charge of 0 the defect can capture an electron from the conduction-band bottom, which frees 0.33 eV. The atoms then rearrange, by 12.6 amu^½ Å in mass-weighted distance, and give 0.48 eV to phonons. Of that relaxation, 0.05 eV is the correction for the cell's size. The motion and its forces are only those within the cell. An atom moves by 1.5 Å or more, even to the nearest copy of the final structure. Any error in HSE06's gap passes into these energies. One pair of parabolas doesn't describe so long a move, so the phonons' energy, the Huang–Rhys factor and the barrier can't be trusted. This hybrid's light, as it's calculated here, wasn't checked against measurement. In r²SCAN+rVV10 a larger supercell with four k-points makes the relaxation energy 43% lower. If the defect's level is nearly degenerate, those four can hide a real Jahn–Teller distortion, and that cell's value may itself be too low. Neither cell's value is known to be right. This capture's own is the first cell's, so it and the distance, Huang–Rhys factor, barrier and emission that go with it can't be trusted. The zero-phonon line doesn't depend on it."], "on DD-RSH-CAM": ["Our DFT code then relaxed the perfect cell and five of the defect's structures in DD-RSH-CAM, on the same lattice but without dispersion forces. The perfect cell's atoms moved by up to 0.01 Å, which gained 0.03 eV, and the defect's structures were given the same moves beforehand. The valence-band top and the gap of 0.41 eV are DD-RSH-CAM's by our DFT code for the crystal's own cell, whose atoms were relaxed likewise, but on a k-mesh and with its symmetry kept. That hardly changed the gap. DD-RSH-CAM's share of exact exchange falls from 100% at short range to 3% at long range, which is the inverse of the crystal's electronic permittivity, and is half way between at 0.4 Å.", "At each structure's end our DFT code searched for a lower electronic state, with the net spin free. The atoms were held in that search, so it can miss a state that is lower only once they have moved. For the states that count it found none more than 0.03 eV lower.", "With r²SCAN+rVV10, VASP also relaxed the states that are stable or nearly so in a larger supercell, of 117 atoms whose images lie 17.2 Å apart, and corrected them likewise. That changed their energies by +0.16 eV at +1, −0.09 eV at 0 and +0.04 eV at −1. In that cell they and the perfect crystal were last relaxed with four k-points in place of one, which by itself changed their energies by up to 0.02 eV. DD-RSH-CAM wasn't run in that cell, and its energies at those charges are given the same changes. A still larger cell might move a level by up to as much again, either way. Any other charge takes the change of the nearest one that was repeated.", "As the Fermi level rises through the gap, the defect's charge goes from 0 to −1. (0/−1) lies 0.18 eV above the valence-band top and 0.23 eV below the conduction-band bottom. No positive state was found to be stable in the gap (though the crossing (+1/0) lies only 0.12 eV inside the valence band).", "Counting from the valence-band top, the study from r²SCAN+rVV10's energies, in HSE06's gap of 0.6 eV, has (+1/0) at 0.13 eV; (0/−1) at 0.22 eV. That puts (+1/0) 0.49 eV and (0/−1) 0.39 eV below HSE06's conduction-band bottom.", "At a charge of −1, it has 2 Te at 1.96 Å. At a charge of 0, with one unpaired electron and 52% of the atoms' spin on one N, it has 2 Te at 2.00 Å.", "At a charge of +1 it can rearrange, but the best such structure that was found misses being stable by 0.12 eV where it comes nearest: it has 2 Te at 1.97 Å.", "The defect's own relaxation in DD-RSH-CAM gained 0.03 eV at +1, 0.05 eV at 0, 0.02 eV at −1, 0.04 eV at −2 and 0.04 eV at −3.", "At a charge of 0 the defect can capture an electron from the conduction-band bottom, which frees 0.23 eV. The atoms then rearrange, by 12.2 amu^½ Å in mass-weighted distance, and give 0.48 eV to phonons. Of that relaxation, 0.05 eV is the correction for the cell's size. The motion and its forces are only those within the cell. An atom moves by 1.5 Å or more, even to the nearest copy of the final structure. Any error in DD-RSH-CAM's gap passes into these energies. So this capture's relaxation may include a step from one well to another, which one pair of parabolas doesn't describe, and no phonon energy, Huang–Rhys factor, barrier or width is given. This hybrid's light, as it's calculated here, wasn't checked against measurement. In r²SCAN+rVV10 a larger supercell with four k-points makes the relaxation energy 43% lower. If the defect's level is nearly degenerate, those four can hide a real Jahn–Teller distortion, and that cell's value may itself be too low. Neither cell's value is known to be right. This capture's own is the first cell's, so it and the distance, Huang–Rhys factor, barrier and emission that go with it can't be trusted. The zero-phonon line doesn't depend on it."]}, "run_times": ["HSE06 single point, with a search for lower states, in our DFT code, 2 runs (54 to 55 atoms): 848 to 863 s each on 8 vCPUs (AMD EPYC, Intel Xeon).", "HSE06 relaxation, with a search for lower states, in our DFT code, 8 runs (54 to 55 atoms): 857 to 3,534 s each on 8 vCPUs (AMD EPYC, Intel Xeon).", "HSE06 band edges of the host in our DFT code, 2 runs (3 atoms): 22 to 57 s each on 16 vCPUs (AMD EPYC, Intel Xeon).", "HSE06 relaxation of the host's own cell in our DFT code (3 atoms): 12 s on 8 vCPUs (AMD EPYC).", "DD-RSH-CAM single point, with a search for lower states, in our DFT code, 2 runs (54 to 55 atoms): 502 to 737 s each on 8 vCPUs (AMD EPYC).", "DD-RSH-CAM relaxation, with a search for lower states, in our DFT code, 7 runs (54 to 55 atoms): 1,337 to 6,582 s each on 8 vCPUs (Intel Xeon).", "DD-RSH-CAM band edges of the host in our DFT code, 2 runs (3 atoms): 33 to 45 s each on 16 vCPUs (AMD EPYC, Intel Xeon).", "DD-RSH-CAM relaxation of the host's own cell in our DFT code (3 atoms): 31 s on 8 vCPUs (Intel Xeon).", "HSE06 single point of a reference in our DFT code (2 atoms): 8 s on 8 vCPUs (AMD EPYC).", "r²SCAN+rVV10 single point, with a search for lower states, in our DFT code, 4 runs (54 to 55 atoms): 94 to 177 s each on 8 vCPUs (AMD EPYC, Intel Xeon).", "r²SCAN+rVV10 single point of a reference in our DFT code (2 atoms): 3 s on 8 vCPUs (AMD EPYC)."]}